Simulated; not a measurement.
{"material": "amorphous Si₆₂Al₃₈ oxynitride with 50% N", "nominal_atomic_percent": {"Al": 15.52, "N": 29.58, "O": 29.58, "Si": 25.33}, "how_its_cells_were_made": "The learned potential PET-MAD-S 1.6 cooled 6 melts of about 99 atoms (starting temperature 3700 to 4200 K) at 81 to 93 K/ps, with its pressure corrected to DFT's, to 45% of their starting temperature, and then to 300 K in a few ps. VASP, in r²SCAN+rVV10 without spin, then relaxed each glass's atoms and volume at 0 K. Springs kept the hot anions from pairing. So fast a quench leaves more disorder than a real glass has, and the composition may really crystallise or unmix.", "cell": "Number 6 of 6. One cell's values scatter about the glass's.", "atoms_in_the_cell": {"Al": 15, "N": 29, "O": 29, "Si": 25}, "structure": {"method": "A learned potential's quench, last relaxed in r²SCAN+rVV10 by our DFT code.", "cubic_cell_side_angstrom": 10.314, "positions_angstrom": {"Al": [[6.7, 6.48, 4.56], [0.48, 2.5, 1.21], [0.11, 8.05, 7.18], [0.17, 1.41, 6.05], [5.13, 3.8, 7.11], [2.12, 7.21, 2.99], [9.43, 8.79, 10.19], [1.88, 8.07, 0.19], [9.6, 5.14, 5.99], [6.43, 9.53, 9.61], [5.34, 10.15, 7.17], [0.22, 5.64, 1.19], [8.01, 1.38, 0.26], [10.04, 9.9, 2.47], [8.89, 0.36, 8.03]], "N": [[8.37, 7.33, 0.34], [0.58, 0.58, 4.44], [2.95, 6.71, 6.78], [1.64, 1.19, 1.99], [5.11, 9.31, 3.4], [6.73, 6.6, 2.72], [9.25, 1.46, 1.74], [4.79, 5.28, 8.23], [4.8, 4.23, 2.65], [5.87, 0.77, 5.66], [8.23, 10.08, 9.65], [0.74, 4.14, 2.01], [5.48, 0.56, 8.84], [3.85, 4.12, 5.71], [4.04, 1.81, 0.64], [2.26, 5.68, 4.03], [6.84, 3.28, 6.66], [1.98, 4.55, 8.1], [8.66, 1.57, 6.59], [4.36, 9.04, 6.08], [4.75, 1.94, 3.48], [2.33, 3.0, 3.92], [10.05, 5.5, 9.72], [3.15, 9.28, 1.1], [4.88, 6.54, 4.76], [10.18, 4.23, 4.52], [6.7, 1.95, 1.49], [0.59, 8.55, 8.93], [3.93, 2.49, 7.82]], "O": [[2.98, 0.36, 4.4], [1.95, 0.7, 9.76], [10.3, 6.61, 6.34], [8.29, 6.88, 7.99], [4.12, 7.12, 2.17], [5.42, 5.67, 0.54], [0.37, 9.25, 0.96], [7.76, 1.96, 4.14], [8.05, 5.36, 4.88], [7.37, 4.99, 9.33], [1.47, 8.89, 6.13], [2.91, 8.21, 4.26], [1.44, 6.86, 1.41], [6.43, 8.76, 7.93], [5.85, 8.79, 0.75], [8.28, 2.28, 9.06], [9.31, 6.19, 2.56], [9.51, 4.07, 7.52], [0.38, 0.54, 7.69], [5.66, 3.24, 9.64], [8.92, 9.1, 7.02], [2.84, 6.91, 9.49], [8.12, 3.91, 2.55], [8.55, 8.83, 2.56], [1.41, 2.54, 6.45], [0.85, 8.63, 3.39], [0.49, 2.91, 9.78], [2.88, 9.42, 8.08], [7.19, 7.75, 5.62]], "Si": [[5.13, 2.49, 1.86], [1.45, 10.02, 8.63], [8.22, 2.97, 7.62], [7.97, 2.28, 2.57], [4.84, 0.46, 4.29], [3.16, 5.89, 8.31], [7.63, 8.05, 7.09], [0.47, 4.23, 8.87], [4.61, 8.71, 1.77], [2.64, 3.28, 7.1], [1.88, 1.44, 3.62], [7.17, 1.86, 5.64], [4.66, 1.96, 9.3], [5.27, 5.85, 2.14], [8.5, 6.14, 9.47], [3.98, 3.42, 3.99], [8.09, 7.38, 2.03], [8.95, 4.85, 3.53], [1.66, 9.43, 4.55], [1.3, 4.31, 3.6], [2.78, 0.62, 0.87], [3.41, 5.82, 5.32], [4.55, 8.21, 4.61], [3.01, 8.4, 6.82], [5.76, 4.86, 9.54]]}}, "density": {"method": "The volume that VASP's r²SCAN+rVV10 gave after the learned potential's quench.", "known_error": "It was 4% from the measured density (root mean square) in 45 oxide glasses and dense films.", "g_per_cm3": 2.99}, "thermal_conductivity": {"method": "Calculated by the harmonic theory of Allen and Feldman, in r²SCAN+rVV10 without spin, by our plane-wave PAW DFT code. That relaxed the cell's atoms again at its volume, to 0.003 eV/Å, and found its force constants by perturbation theory, at 500 eV and Γ. They were interpolated to 4×4×4 wavevectors, with the long-ranged forces of the Born charges. A mode's diffusivity sums its couplings to the others by the heat flux, and we gave that sum's delta function a Gaussian's standard deviation of 1.7 meV, which is four spacings of the lower half of the modes. The modes have Bose–Einstein statistics, and the structure is frozen at every temperature. Anharmonicity, the long free paths of sound waves, any electrons' heat and a film's interfaces are left out.", "known_error": "It usually reads low, and it failed its check on films. For about 55 bulk oxide glasses at room temperature, it gave a median 0.8 of the measured value, and 0.65 to 1.1 for eight in ten. About a quarter of those were measured as diffusivities, which we multiplied by our own heat capacities. For 19 oxide and nitride films the median was 0.8 too, but that range was 0.5 to 1.6, and it predicted the changes between one laboratory's films no better than assuming none. In–Zn and In–Ga–Zn oxides read 0.45 to 0.75, and no oxide of Hf or Zr could be checked. Other temperatures are nearly unchecked, and the cold values can be much lower still, as Si₃N₄'s was at 100 K.", "cautions": ["Some of these results are doubtful; see the notes after them."], "at_300_k_w_per_m_k": 1.36, "along_x_y_and_z_at_300_k_w_per_m_k": [1.24, 1.37, 1.46], "by_temperature_w_per_m_k": {"100 K": 0.508, "150 K": 0.817, "200 K": 1.05, "250 K": 1.23, "300 K": 1.36, "400 K": 1.54, "500 K": 1.64, "600 K": 1.71}, "notes_on_the_results": {"cautions": ["In this cell, halving or doubling the Gaussian changes the value at 100 K by 11%."]}}, "dielectric_response": {"method": "Perturbation theory in r²SCAN+rVV10 by our DFT code, on a shifted 2×2×2 mesh, with the ions' part from the harmonic modes at Γ. One soft mode can dominate that part in a cell.", "known_error": "These weren't themselves checked against measurements. In 356 oxide cells both constants were a median 2% above those of a method in VASP, whose static constant erred by about 25% against measured oxides. That one was 1.6 to 1.8 times too high for five of nine films with much La or Zr, and only 0.4 to 0.6 of the four highest measured constants, those of Nb₂O₅, SrTa₂O₆, LaLuO₃ and a bismuth borate.", "electronic_dielectric_constant": 3.38, "static_dielectric_constant": 9.25, "mean_born_charges_e": {"Al": 2.81, "N": -2.29, "O": -1.97, "Si": 3.26}}, "run_times": ["r²SCAN+rVV10 relaxation, perturbation theory with a field and Allen–Feldman sums in our DFT code (98 atoms): 370 s on 16 vCPUs (AMD EPYC)."]}